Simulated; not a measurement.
{"formula": "BaCu2Se2", "space_group": "Pnma", "property": "band gap's change with temperature", "method": {"name": "the non-adiabatic theory of Allen, Heine and Cardona, with r²SCAN's electrons and harmonic phonons from displaced atoms in a supercell, and a learned potential's thermal expansion", "program": "VASP 6.6.1, with our DFT code for the Born charges, the electronic permittivity and the expansion's effect on the gap; UPET 0.3.1 for the learned potentials; phonopy 4.13.0 to test the phonons; and our own scripts for the force constants, the longest polar waves, Fröhlich's estimate and the expansion", "known_error": "In our tests on tetrahedral group IV, III–V and II–VI semiconductors, 12 slopes near 300 K were typically 12% off measurement, mostly too gentle, and 15 zero-point shifts 40% off (most against the values in Miglio et al., arXiv:2011.12765), mostly too large in size, but other crystals may err far more: in LiH the method missed nearly all of the gap's measured fall from 0 to 300 K."}, "notes": ["Each shift, and each change of the cell, is from the static crystal, whose atoms are at rest. A band edge's shift is positive upward in energy. The edges' wave vectors are the ground state's, and a real or warm crystal may order its valleys otherwise. Excitons, spin–orbit coupling and the phonons' anharmonicity are left out.", "The thermal expansion is by the quasi-harmonic approximation to first order, in the learned potential PET-OMAD, on a structure that the potential relaxed and DFT didn't. Its strains are put on the cell that is given, and DFT gives their effect on the gap.", "Such potentials' expansions are typically 10 to 20% off measurement, and sometimes far more, and they often err on which axis expands more.", "The phonons were calculated in one supercell, of 60 atoms and with one wave vector for its electrons, and interpolated to a mesh of 8×18×8, with a correction for longer polar waves.", "A broadening of the levels by 20 meV leaves the polar phonons' part of the slope unsure by about 20%, and usually too steep.", "The real gap of some compounds of Cu widens with warming. If this is such a crystal, even the slope's sign may be wrong. After our tests, and with our DFT code, this method gave PbTe +0.03 meV/K in all and −0.08 at a fixed lattice, against a measured +0.3 to +0.5 (quoted in arXiv:1809.02643).", "Fröhlich's binding, αħω, is what the field of the polar phonons alone would give a carrier at its band edge, and is only for comparison. Its mass is the square of the mean of √m over directions and over the edge's bands, a polar phonon's energy from the edge.", "The gap at 300 K is the ground state's gap plus the shift, so it has that gap's error.", "The remaining notes are on the crystal's structure and ground state.", "r²SCAN puts Cu's and Ag's filled d levels too high, so such a compound's gap is typically 0.6 to 1.1 eV too narrow, and can close."], "values": {"slope_at_300_K_meV_per_K": -0.17, "zero_point_shift_meV": -50, "shift_at_300_K_meV": -81, "change_from_0_to_300_K_meV": -31, "band_gap_at_300_K_in_r²SCAN_eV": 0.91, "by_vibrations_at_a_fixed_lattice": {"slope_at_300_K_meV_per_K": 0.01, "zero_point_shift_meV": -35, "shift_at_300_K_meV": -26}, "by_thermal_expansion": {"slope_at_300_K_meV_per_K": -0.18, "zero_point_shift_meV": -15, "shift_at_300_K_meV": -55}, "valence_edge_at_a_fixed_lattice": {"at": "Γ", "slope_at_300_K_meV_per_K": -0.02, "zero_point_shift_meV": 18, "shift_at_300_K_meV": 8}, "conduction_edge_at_a_fixed_lattice": {"at": "Γ", "slope_at_300_K_meV_per_K": -0.02, "zero_point_shift_meV": -17, "shift_at_300_K_meV": -18}, "frohlich_coupling": {"hole": 1.1, "electron": 0.66}, "frohlich_binding_meV": {"hole": 21, "electron": 13}, "frohlich_mass_m_e": {"hole": 0.62, "electron": 0.23}, "mean_electronic_permittivity": 9.0, "mean_static_permittivity": 16.5, "mean_polar_phonon_meV": 19, "mean_phonon_meV": 14, "rms_displacement_along_one_axis_pm": {"Cu": {"0 K": 5.5, "300 K": 13.3}, "Se": {"0 K": 4.2, "300 K": 9.4}, "Ba": {"0 K": 3.9, "300 K": 9.9}}, "volume_change_in_a_learned_potential_percent": {"0 K": 0.48, "300 K": 1.62}, "axes_change_at_300_K_in_a_learned_potential_percent": {"a": 1.42, "b": -0.14, "c": 0.34}}, "measured": ["Measured: band gap 1.8 eV (powder, 295 K, diffuse reflectance).", "Measured: band gap 1.63 eV (diffuse reflectance)."], "structure": {"cell": {"a": 9.576, "b": 4.198, "c": 10.783}, "sites": [["Ba", "4c", 0.2414, 0.25, 0.1772], ["Cu", "4c", 0.0555, 0.25, 0.8885], ["Cu", "4c", 0.0783, 0.25, 0.4572], ["Se", "4c", 0.341, 0.25, 0.4608], ["Se", "4c", 0.4788, 0.25, 0.8309]], "relaxed_in": "r²SCAN", "starting_structure": "a measured one from the Crystallography Open Database"}, "ground_state": {"method": "r²SCAN", "program": "our DFT code", "energy_above_hull_meV_per_atom": 1, "band_gap_eV": 0.99, "magnetic_order": "none"}, "notes_on_the_results": {"notes": ["A second learned potential, PET-MAD, gives its own expansion, likewise of a structure that it relaxed, which moves the gap by −15 meV at 0 K and −58 meV at 300 K, with a slope of −0.187 meV/K.", "Halving that mesh moves the shifts at 0 and 300 K by 17 and 9 meV, and the slope by 0.04 meV/K.", "In VASP's runs for the vibrations, the gap between the wave vectors of the ground state's edges is 1.00 eV before any shift.", "The remaining notes are on the crystal's structure and ground state.", "An estimate puts this formula's other structure higher. It rests on a stored DFT result in our DFT code's r²SCAN+D3, shifted by a fit to the scale of our DFT code's r²SCAN. Only the shift depends on a structure that a learned potential relaxed."]}, "run_times": {"this_property": ["Our DFT code, r²SCAN single point, 8 runs (20 atoms): from 25 s (60 k-points) to 47 s (96 k-points) on 4 vCPUs (AMD EPYC), summing to 5.4 min.", "Our DFT code, r²SCAN DFPT permittivity and Born charges with their ground state (20 atoms, 60 k-points, 220-point k-mesh for the density and further k-points of its own for the field's response): 8.2 min on 16 vCPUs (AMD EPYC).", "The learned potential PET-OMAD, relaxation, and quasi-harmonic phonons in supercells (20-atom unit cell): 3.8 min on 4 vCPUs (AMD EPYC).", "Our DFT code, r²SCAN single point with band energies, 7 runs (20 atoms, 60 k-points, bands at 24 k-points): 13 to 18 s each on 16 vCPUs (AMD EPYC), summing to 1.7 min.", "The learned potential PET-MAD, relaxation, and quasi-harmonic phonons in supercells (20-atom unit cell): 5.5 min on 4 vCPUs (AMD EPYC)."]}}